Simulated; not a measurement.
{"formula": "InAl3Sb4", "space_group": "P-43m", "property": "quasiparticle band gap", "method": {"name": "G₀W₀ from r²SCAN, without phonons or spin–orbit coupling, but for the values that name the coupling", "program": "dft", "known_error": "In our tests on 16 semiconductors with heavy atoms, none an oxide, G₀W₀ from r²SCAN missed the measured band gap by 0.2 eV on average without spin–orbit coupling, and by 0.13 with it."}, "notes": ["For the gap with spin–orbit coupling, each band edge is moved as the coupling moves it in r²SCAN.", "The DFT code gives the quasiparticle levels, and our own scripts extrapolate them in plane waves and k-points and interpolate them onto a denser mesh of k-points."], "structure": {"cell": {"a": 6.245}, "sites": [["In", "1a", 0, 0, 0], ["Al", "3c", 0, 0.5, 0.5], ["Sb", "4e", 0.2582, 0.2582, 0.2582]], "relaxed_in": "r²SCAN+rVV10", "starting_structure": "an ordered model of a disordered alloy, made by putting other elements into a structure from the Materials Project or the Crystallography Open Database and relaxing it with the learned potential PET-OMat"}, "values": {"band_gap_eV": 1.67, "gap_type": "indirect, but nearly direct", "valence_top_at": "Γ", "conduction_bottom_at": "R", "least_direct_gap_eV": 1.69, "least_direct_gap_at": "Γ", "numerical_error_eV": 0.06, "quasiparticle_weight_at_valence_top": 0.78, "quasiparticle_weight_at_conduction_bottom": 0.79, "gap_between_the_same_states_in_r²SCAN_eV": 1.24, "gap_between_the_same_states_with_bare_exchange_eV": 5.9, "band_gap_with_spin_orbit_eV": 1.46, "least_direct_gap_with_spin_orbit_eV": 1.48}, "ground_state": {"method": "r²SCAN+rVV10", "program": "dft", "energy_above_hull_meV_per_atom": 6, "band_gap_eV": 1.18, "band_gap_with_spin_orbit_eV": 0.97, "magnetic_order": "none"}, "notes_on_the_results": {"notes": ["G₀W₀ starts from r²SCAN without rVV10, whose gap on this structure is 1.21 eV.", "Other k-points, in another valley or along a flat band, lie so near an edge in energy that whether the gap is direct is too close to tell. Taken at face value, the conduction band is 0.02 eV higher at Γ than at R.", "In r²SCAN+rVV10 the conduction-band bottom is at Γ, where G₀W₀'s band is too near its own bottom to tell which is lower.", "On 54 k-points, with the screening and the empty bands cut off at 100 eV, G₀W₀'s gap is an unconverged 1.67 eV. Extrapolating the mesh, from 32 and 54 points, changes that by +0.02 eV. Extrapolating the basis, by runs with harder PAW files and cutoffs of up to 260 eV on a coarser mesh, and by a remainder that is fitted to higher cutoffs in small cells, changes it by −0.02 eV. The numerical error is about ±0.06 eV, mostly from the basis."]}, "run_times": {"this_property": ["G₀W₀@r²SCAN quasiparticle energies with their ground state, 5 runs (8 atoms): from 6 s (2 k-points, 594 bands, 100 eV screening cutoff) to 62 s (54 k-points, 594 bands, 100 eV screening cutoff) on 4 vCPUs (AMD EPYC), summing to 2.4 min.", "G₀W₀@r²SCAN quasiparticle energies with their ground state (8 atoms, 2 k-points, 2,387 bands, 260 eV screening cutoff): 27 s on 16 vCPUs (AMD EPYC).", "r²SCAN+rVV10 single point with band energies (8 atoms, 54 k-points, bands at 6 k-points): 8 s on 4 vCPUs (AMD EPYC).", "r²SCAN single point, 2 runs (8 atoms): 6 s (54 k-points) and 9 s (256 k-points) on 4 vCPUs (AMD EPYC).", "r²SCAN single point with band energies, 2 runs (8 atoms, 54 k-points): 7 s (bands at 19 k-points) and 7 s (bands at 2 k-points) on 4 vCPUs (AMD EPYC).", "r²SCAN+SOC single point with band energies (8 atoms, 54 k-points, with a search for the band edges over many further k-points): 8 s on 16 vCPUs (AMD EPYC).", "Together these used 21 vCPU-minutes."]}}